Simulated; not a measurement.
{"formula": "K2TlInTe4", "space_group": "I-42m", "property": "effective masses", "method": {"name": "r²SCAN+rVV10 without spin–orbit coupling or phonons, as the bare bands' conductivity masses, averaged over each edge's carriers at 300 K", "program": "The DFT code and BoltzTraP2 26.3.1", "known_error": "Without spin–orbit coupling, masses in compounds of Tl, Pb, Bi, Po or At can be far off, and in our tests on two lead chalcogenides were about four times the measured ones or more."}, "notes": ["A carrier's mass is the harmonic mean over directions.", "The distance to the next band is the least at one k-point, among the states within 0.1 eV of the edge.", "Spin–orbit coupling on its heavy atoms can change the masses markedly.", "Coordinates of k are in the reciprocal axes of the conventional cell.", "The remaining notes are on the crystal's structure and ground state.", "Without spin–orbit coupling, a narrow gap in r²SCAN+rVV10 of a compound of Sb, Te, Hg or Tl can be too wide as well as too narrow."], "values": {"electron_mass_mₑ": 0.27, "electron_density_of_states_mass_mₑ": 0.25, "effective_density_of_conduction_states_at_300_K_per_cm3": 3.2e+18, "conduction_bottom_at": "zone-boundary point k = (1, 0, 0)", "distance_to_the_next_conduction_band_eV": 2.17, "hole_mass_mₑ": 0.7, "hole_masses_by_direction_mₑ": {"in the ab plane": 0.57, "along c": 1.3}, "hole_density_of_states_mass_mₑ": 1.9, "effective_density_of_valence_states_at_300_K_per_cm3": 6.7e+19, "valence_top_at": "near k = (0.21, 0.21, 0)", "distance_to_the_next_valence_band_eV": 0.09}, "structure": {"cell": {"a": 8.598, "c": 7.382}, "sites": [["K", "4c", 0, 0.5, 0], ["Tl", "2a", 0, 0, 0], ["In", "2b", 0, 0, 0.5], ["Te", "8i", 0.1799, 0.1799, 0.2569]], "relaxed_in": "r²SCAN+rVV10", "starting_structure": "a calculated one from the Alexandria database"}, "ground_state": {"method": "r²SCAN+rVV10", "program": "dft", "energy_above_hull_meV_per_atom": 4, "magnetic_order": "none"}, "run_times": {"this_property": ["r²SCAN+rVV10 single point with band energies (8 atoms, 5×5×5 k-mesh, bands at 27 k-points): 20 s on 4 vCPUs (Intel Xeon).", "r²SCAN+rVV10 single point with band energies, 5 runs (8 atoms, 5×5×5 k-mesh): from 19 s (bands at 239 k-points) to 29 s (bands at 320 k-points) on 16 vCPUs (Intel Xeon), summing to 2.2 min.", "BoltzTraP2, band interpolation and Boltzmann transport (8 atoms, 5 bands, 634 irreducible k-points): 15 s on 4 vCPUs (AMD EPYC).", "Together these used 38 vCPU-minutes."]}}